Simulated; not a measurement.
{"property": "binding energies and charge levels of a defect pair", "host": "rutile TiO₂", "formula": "TiO2", "space_group": "P4_2/mnm", "defect": "F on a site of O next to Mg on a site of Ti", "symbol": "F_O–Mg_Ti", "method": "The defects' values and the gaps are calculated by DFT, and not measured. The main ones are the hybrid HSE06's, with r²SCAN's beside them where those were obtained. The program is the DFT code, a plane-wave PAW code, at 420 eV, with one mean-value k-point in each supercell. In every functional the cell is held at r²SCAN's lattice, and the host's sites and the distances between them are r²SCAN's. At each charge r²SCAN relaxed many starts in the small cell (sites, bonds made or broken, spins and random moves), and the best of those in the main cell. HSE06 then relaxed the best few at the charges that might be stable, with further starts where a carrier might settle on one atom. Charged cells have Kumagai and Oba's correction (Phys. Rev. B 89, 195205), by our own code, with the static permittivity. Band edges are the perfect crystal's in the same functional, a hybrid's from a coarse mesh plus r²SCAN's change to a fine one, and they aren't shifted to the measured gap. As a check of the size, r²SCAN's lowest structures were relaxed again in the large cell. There is no spin–orbit coupling, dispersion term or vibrational energy. Each run's spin is collinear and fixed. Open shells with no net spin were tried only on dangling bonds in a covalent crystal, or where some moments had turned over by themselves. Holes on separate anions were mostly tried only with parallel spins, so their net spin is undecided.", "known_error": "Against 60 measured levels of pairs, most of them in Si and none a deep one in an oxide, this method's HSE06 missed by 0.09 eV on average and by at most 0.42, so close levels or spins may be in the wrong order, and 14 of the 60 came out metastable or at or beyond a band's edge. Against 18 measured binding energies HSE06 missed by 0.21 eV on average and by at most 0.74, nearly always binding too strongly. Other functionals' values weren't checked against measurements. Levels in wide-gap oxides and nitrides are probably less sure, since they move with the share of exact exchange. The large cell moved about 95% of r²SCAN's levels and bindings by 0.09 eV or less, though it tends to move a layered host's further. Searching 61 defects again, with three times the random moves, found a lower state in HSE06 for 5 of them, by 0.2 to 0.5 eV, and at 7 of 183 stable charges.", "definitions": "The two parts are nearest neighbours of their kinds of site, and an interstitial lies beside its partner or on an atom beside it. A binding energy is the separate parts' energy less the pair's, so it's positive where they attract. At a fixed charge the parts share it in the cheapest way that their counted states allow, which may leave a hole (h⁺) or an electron (e⁻) to the crystal. At a given Fermi level each has its own stable charge, and electrons come and go at that level. A neutral defect is the lowest of its neutral state and its charged ones with their carriers given to the crystal, at the band's edge or self-trapped. Each charge has the lowest sites, shape and spin that were found for it, so a level may join states on unlike sites. Levels are thermodynamic. Stable charges, structures and unlabelled values are HSE06's. A level at or just beyond an edge is of a localised state, and may lie inside the real gap, above all where HSE06's is too narrow. Another functional's values are for the same charges, from its own valence band, and may lie outside its own gap. They're left out where no such state was obtained in it, or its lowest isn't counted. A state isn't counted if a carrier has over 30% of its weight spread on the far half of the atoms, so shallow, hydrogen-like levels are missing, and such a donor or acceptor shows as charged across the gap. Nor is one in which the host breaks down at an extreme charge, by joining its anions with more holes than the parts bring or by further atoms leaving their sites, though most that have a milder charge's shape do count, as do most pairs with v_O at +2. Such states weren't searched in full. A state's energy is its cell's less the perfect cell's, with its electrons exchanged at the valence band's top and no reservoir for its atoms. Its nearest atoms are in Å from its middle. An atom's moment is the spin in its share of the cell, which can be a neighbour's dangling bond's. A small v is a vacancy.", "notes_with_values_in_HSE06_unless_they_name_another_method": ["Some of these results are doubtful; see the notes after them."], "band_gap_eV": {"HSE06": 3.38, "r2SCAN": 2.22}, "binding_energies": {"at_fixed_charge": [{"reaction": "F_O(+1) + Mg_Ti(0) → F_O–Mg_Ti(+1)", "binding_eV": {"HSE06": 0.32}}, {"reaction": "F_O(+1) + Mg_Ti(-2) → F_O–Mg_Ti(-1)", "binding_eV": {"HSE06": 0.24, "r2SCAN": 0.22, "r2SCAN_in_the_large_cell": 0.24}}], "by_fermi_level_in_HSE06": [{"fermi_level": "the host's own trapped hole's", "reaction": "F_O(+1) + Mg_Ti(0) → F_O–Mg_Ti(+1)", "doubt": "Undecided, since in HSE06 it would move by -1.2 eV with the rearranged states that aren't counted.", "binding_eV": {"HSE06": 0.32}}, {"fermi_level": "mid-gap", "reaction": "F_O(+1) + Mg_Ti(-2) → F_O–Mg_Ti(-1)", "binding_eV": {"HSE06": 0.24}}, {"fermi_level": "the host's own trapped electron's", "reaction": "F_O(0) + Mg_Ti(-2) → F_O–Mg_Ti(-1) + e⁻", "binding_eV": {"HSE06": 0.06}}], "between_neutral_defects_in_HSE06": {"binding_eV": {"HSE06": 2.81}, "with_their_carriers_in_the_crystal": []}, "further_apart_in_r2SCAN": {"charge": -1, "about": "Some pairings beyond nearest neighbours, on the nearest pair's kinds of site, each relaxed once at its spin, with no search. A negative energy means that it's bound more strongly.", "pairings": [{"sites_apart_Å": 3.49, "energy_above_the_nearest_pair_eV": {"r2SCAN": 0.37}}, {"sites_apart_Å": 3.56, "energy_above_the_nearest_pair_eV": {"r2SCAN": 0.28}}, {"sites_apart_Å": 4.08, "energy_above_the_nearest_pair_eV": {"r2SCAN": 0.32}}, {"sites_apart_Å": 4.52, "energy_above_the_nearest_pair_eV": {"r2SCAN": 0.29}}, {"sites_apart_Å": 4.57, "energy_above_the_nearest_pair_eV": {"r2SCAN": 0.3}}]}}, "stable_charges_in_HSE06": [1, -1], "charge_transition_levels": [{"transition": "(+1/-1)", "above_valence_band_eV": {"HSE06": 0.44, "r2SCAN": -0.37, "r2SCAN_in_the_large_cell": -0.32}, "below_conduction_band_in_HSE06_eV": 2.95}], "levels_of_metastable_charges_between": [{"transition": "(+1/0)", "above_valence_band_eV": {"HSE06": 0.61}, "below_conduction_band_in_HSE06_eV": 2.77}, {"transition": "(0/-1)", "above_valence_band_eV": {"HSE06": 0.26}, "below_conduction_band_in_HSE06_eV": 3.12}], "parts_alone": {"F_O": {"stable_charges_in_HSE06": [1, 0], "charge_transition_levels": [{"transition": "(+1/0)", "above_valence_band_eV": {"HSE06": 3.11}, "below_conduction_band_in_HSE06_eV": 0.28}]}, "Mg_Ti": {"stable_charges_in_HSE06": [0, -2], "charge_transition_levels": [{"transition": "(0/-2)", "above_valence_band_eV": {"HSE06": 0.4}, "below_conduction_band_in_HSE06_eV": 2.99}], "levels_of_metastable_charges_between": [{"transition": "(0/-1)", "above_valence_band_eV": {"HSE06": 0.5}, "below_conduction_band_in_HSE06_eV": 2.88}, {"transition": "(-1/-2)", "above_valence_band_eV": {"HSE06": 0.29}, "below_conduction_band_in_HSE06_eV": 3.09}]}}, "states": [{"method": "HSE06", "charge": 1, "stable_for_fermi_levels_eV": [0.0, 0.44], "net_spin_μB": 0, "structure": "One Mg lies on a 6-fold site of Ti, with 1 F at 1.99 Å and 5 O at 2.02 to 2.18 Å. One F lies on a 3-fold site of O, with 1 Mg at 1.99 Å, 2 Ti at 2.09 to 2.13 Å and 4 O at 2.60 to 2.71 Å. Those two atoms are 1.99 Å apart. Of the host's other atoms, these have drawn together: O–O from 2.78 to 1.44 Å. Of the host's other atoms, these have drawn apart: O–Ti from 1.95 to 2.98 Å.", "energy_eV": {"HSE06": 336.471}, "of_which_Kumagai_Oba_correction_eV": -0.037, "nearest_atoms": ["Mg -0.45 0.44 0.77", "F 0.45 -0.44 -0.77", "O 0.94 1.90 0.79", "O -1.44 1.35 -0.77", "O 0.44 -0.46 2.38", "O -1.46 1.32 2.32", "Ti -0.65 0.54 -2.26", "Ti 1.94 -1.95 -0.66", "O -1.69 -1.35 0.62", "O 2.70 -0.93 -2.16", "O 0.89 -2.71 -2.15", "O 0.89 1.87 -2.16", "O -1.39 -2.56 -0.11"], "next_state_found": {"method": "HSE06", "higher_by_eV": {"HSE06": 0.02}, "net_spin_μB": 0, "structure": "One Mg lies on a 6-fold site of Ti, with 1 F at 2.00 Å and 5 O at 2.02 to 2.18 Å. One F lies on a 3-fold site of O, with 1 Mg at 2.00 Å, 2 Ti at 2.10 to 2.13 Å and 2 O at 2.58 to 2.71 Å. Those two atoms are 2.00 Å apart. Of the host's other atoms, these have drawn together: O–O from 2.78 to 1.44 Å. Of the host's other atoms, these have drawn apart: Ti–O from 1.95 to 3.01 Å."}}, {"method": "HSE06", "charge": 0, "stable_for_fermi_levels_eV": null, "net_spin_μB": 1, "structure": "One F lies on a 3-fold site of O, with 1 Mg at 2.01 Å, 2 Ti at 2.09 to 2.11 Å and 3 O at 2.60 to 2.71 Å. One Mg lies on a 6-fold site of Ti, with 1 F at 2.01 Å and 5 O at 2.02 to 2.07 Å. Those two atoms are 2.01 Å apart. Its largest moments, in μB, are 0.88 on O.", "energy_eV": {"HSE06": 337.08}, "of_which_Kumagai_Oba_correction_eV": 0}, {"method": "HSE06", "charge": -1, "stable_for_fermi_levels_eV": [0.44, 3.38], "net_spin_μB": 0, "structure": "One F lies on a 3-fold site of O, with 1 Mg at 2.02 Å, 2 Ti at 2.09 to 2.14 Å and 1 O at 2.60 Å. One Mg lies on a 6-fold site of Ti, with 1 F at 2.02 Å and 5 O at 2.04 to 2.06 Å. Those two atoms are 2.02 Å apart.", "energy_eV": {"HSE06": 337.345}, "of_which_Kumagai_Oba_correction_eV": 0.062, "nearest_atoms": ["F 0.47 -0.47 -0.77", "Mg -0.47 0.47 0.77", "O -1.37 1.37 -0.82", "O -1.38 1.38 2.35", "O 1.00 1.90 0.76", "O -1.90 -1.00 0.76", "O 0.47 -0.47 2.34", "Ti -0.54 0.56 -2.29", "Ti 1.97 -1.98 -0.70", "O 2.74 -0.96 -2.18", "O 0.96 -2.74 -2.18"], "next_state_found": {"method": "HSE06", "higher_by_eV": {"HSE06": 0.13}, "net_spin_μB": 0, "structure": "One Mg lies on a 6-fold site of Ti, with 1 F at 2.01 Å and 5 O at 2.03 to 2.06 Å. One F lies on a 3-fold site of O, with 1 Mg at 2.01 Å, 2 Ti at 2.11 Å and 1 O at 2.51 Å. Those two atoms are 2.01 Å apart."}}], "search": {"charges_tried": [-3, -2, -1, 0, 1, 2], "r2SCAN_relaxations_in_the_small_cell": 306, "r2SCAN_relaxations_in_the_main_cell": 18, "HSE06_relaxations": 23}, "host_crystal": {"lattice": "relaxed in r²SCAN", "primitive_cell_Å": ["0.0000 0.0000 2.9535", "4.5969 0.0000 0.0000", "0.0000 4.5969 0.0000"], "atoms_Å": ["Ti 0.0000 0.0000 0.0000", "Ti 2.2985 2.2985 1.4767", "O 1.4004 1.4004 0.0000", "O 3.1965 3.1965 0.0000", "O 0.8980 3.6989 1.4767", "O 3.6989 0.8980 1.4767"], "static_permittivity_in_r2SCAN_xx_yy_zz": ["taken as 300, since a polar vibration is very soft", "taken as 300, since a polar vibration is very soft", "taken as 300, since a polar vibration is very soft"], "supercells": {"small": {"atoms": 78, "nearest_image_Å": 9.7}, "main": {"atoms": 144, "nearest_image_Å": 12.8, "matrix": [[3, 0, 2], [-3, 2, 0], [-3, 0, 2]], "k_point": [0.23, -0.23, 0.25]}, "large": {"atoms": 324, "nearest_image_Å": 16.4}}}, "notes_on_the_results": {"notes_with_values_in_HSE06_unless_they_name_another_method": ["This host has a very soft polar vibration, so its defects' energies depend more than most on the cell and the lattice.", "F_O–Mg_Ti(+1) has more bonds between the host's anions than at -1, so its further holes may be held by the rearranged host as much as by the defect.", "As the cell gives it, Mg_Ti would also take the charge -3 within 0.3 eV of the conduction band. That isn't counted, as those electrons may be the host's own, and so may those of any level as near to that band.", "Mg_Ti(+2) has a state in which atoms of the host have joined or left their sites to take the further holes, which isn't counted. It would lie under the less positive charges for a Fermi level below 0.59 eV.", "In HSE06 the host traps a hole by itself, 0.20 eV from the band's edge, so a further one that a defect holds no more than 0.05 eV deeper isn't counted.", "In HSE06 the host traps an electron by itself, 0.10 eV from the band's edge, so a further one that a defect holds no more than 0.05 eV deeper isn't counted."]}, "run_times": ["search of many r²SCAN relaxations, four at a time, in the small cell, 10 runs (78 atoms): 395 to 1,433 s each on 16 vCPUs (AMD EPYC, Intel Xeon).", "r²SCAN relaxation, in the main cell, 24 runs: 44 to 315 s each on 8 vCPUs (AMD EPYC, Intel Xeon).", "HSE06 band edges, in the primitive cell (6 atoms): 9 s on 32 vCPUs (AMD EPYC).", "r²SCAN band edges, in the primitive cell, 2 runs (6 atoms): 6 to 11 s each on 32 vCPUs (AMD EPYC).", "HSE06 relaxation, in the main cell, 24 runs: 6 to 20 s each on one H100.", "r²SCAN relaxation, in the large cell: 66 s on 32 vCPUs (AMD EPYC).", "r²SCAN relaxation, in the large cell, 2 runs: 7 to 8 s each on one H100."]}